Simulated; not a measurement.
{"formula": "In2WO6", "space_group": "P4_2/mnm", "property": "orbital make-up of the electronic states", "method": {"name": "r²SCAN, with Löwdin's projections of the states", "program": "our DFT code", "known_error": "In our tests on 61 crystals, our DFT code and VASP agreed within 0.05 eV on a centre and 1 point on a share nine times in ten, but another choice of orbitals often changes a share by 10 to 60% of itself, and typically moves a centre by 0.1 eV, or by 0.3 for an early metal's d and 0.7 for a metal's p."}, "notes": ["Our DFT code projects the states on free atoms' orbitals, made orthogonal by Löwdin's method, and our own script averages over energy, so counts and shares are approximate.", "A shell's centre is the mean energy of the middle 80% of its filled states, over all its element's atoms, and its marks are the means around their 10% and 90% points. Its count includes its share of the bonds, so a formally empty shell has one too.", "What a shell has below the lowest energy that is counted, as in the 2s bands of N, O and F, is left out, so its count can be short.", "Energies are from the valence-band top, and states are counted down to −12 eV, or −17 for In 5s. A shell may have gaps between its marks, so its centre is a mean and needn't be a level. Weight in a distant band can pull a mark far out, and the centre too.", "The shares of the highest filled and the lowest empty state are means over any states that are degenerate with them. Those within 0.3 eV can differ, since a flatter band nearby can outweigh that state.", "The rest of the states lies in shells that aren't named, such as most elements' outer s, or in no orbital, as between the atoms. Most metals' empty p shells aren't projected on, so their neighbours' counts and shares take in part of that weight.", "These states are calculated without spin–orbit coupling, which would split In 5p and W 5d.", "The remaining notes are on the crystal's structure and ground state.", "The gap in r²SCAN is typically 20 to 30% too narrow, by our tests."], "structure": {"cell": {"a": 4.817, "c": 9.561}, "sites": [["In", "4e", 0, 0, 0.3355], ["W", "2a", 0, 0, 0], ["O", "4f", 0.2829, 0.2829, 0], ["O", "8j", 0.3117, 0.3117, 0.3504]], "relaxed_in": "r²SCAN", "starting_structure": "a calculated one from the Alexandria database"}, "values": {"filled_shells": {"In 5s": {"electrons_per_atom": 0.5, "centre_eV": -5.3, "lower_mark_eV": -6.5, "upper_mark_eV": -2.6}, "In 5p": {"electrons_per_atom": 0.6, "centre_eV": -3.64, "lower_mark_eV": -5.6, "upper_mark_eV": -1.6}, "W 5d": {"electrons_per_atom": 2.9, "centre_eV": -4.44, "lower_mark_eV": -6.0, "upper_mark_eV": -2.6}, "O 2p": {"electrons_per_atom": 4.9, "centre_eV": -2.47, "lower_mark_eV": -5.3, "upper_mark_eV": -0.6}}, "shares_within_0.3_eV_of_the_valence_band_top_percent": {"O 2p": 99, "the rest": 1}, "shares_within_0.3_eV_of_the_conduction_band_bottom_percent": {"W 5d": 65, "In 5s": 21, "O 2p": 11, "In 5p": 1, "the rest": 2}, "shares_of_the_highest_filled_state_percent": {"O 2p": 100}, "shares_of_the_lowest_empty_state_percent": {"W 5d": 66, "In 5s": 24, "O 2p": 7, "the rest": 3}}, "ground_state": {"method": "r²SCAN", "program": "our DFT code", "energy_above_hull_meV_per_atom": 23, "magnetic_order": "none"}, "notes_on_the_results": {"notes": ["The remaining notes are on the crystal's structure and ground state.", "The crystal lies 23 meV per atom above another structure of this formula, one built by analogy with a form of Fe₂WO₆, in space group Pbcn."]}, "run_times": {"this_property": ["Our DFT code, r²SCAN single point with density of states (18 atoms, 75 k-points, 864-point k-mesh for the density of states): 16 s on 16 vCPUs (AMD EPYC)."]}}